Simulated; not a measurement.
{"formula": "RbCeCdTe3", "space_group": "Cmcm", "property": "band gap", "method": {"name": "HSE06, without phonons or spin–orbit coupling", "program": "dft", "known_error": "We have no test on such magnets, and in our tests on 44 magnetic insulators of 3d metals HSE06 missed the measured gap by 0.7 eV on average."}, "notes": ["Whether the gap is direct is judged in the zone of the magnetic cell, which is twice as large as the crystal's primitive cell and folds its bands.", "Spin–orbit coupling, which is left out, splits a partly filled f shell, and may change this gap markedly.", "The remaining notes are on the crystal's structure and ground state.", "r²SCAN leaves the 4f electron of trivalent Ce at the Fermi level, which can make an insulator a metal. A partly filled 4f shell has several states in r²SCAN, and a calculation can end in one that is up to 0.1 eV per atom above the lowest.", "r²SCAN+rVV10 can choose the wrong magnetic order, or give one to a crystal that really has none."], "values": {"band_gap_eV": 2.42, "gap_type": "indirect, but nearly direct", "least_direct_gap_eV": 2.44, "band_gap_with_spin_orbit_eV": null}, "structure": {"cell": {"a": 4.613, "b": 15.912, "c": 12.066}, "sites": [["Rb", "4c", 0, 0.2496, 0.25], ["Ce", "4a", 0, 0, 0], ["Cd", "4c", 0, 0.5372, 0.25], ["Te", "4c", 0, 0.9281, 0.25], ["Te", "8f", 0, 0.3663, 0.5558]], "relaxed_in": "r²SCAN+rVV10", "starting_structure": "a calculated one from the Open Quantum Materials Database"}, "ground_state": {"method": "r²SCAN+rVV10", "program": "dft", "energy_above_hull_meV_per_atom": 0, "band_gap_eV": 1.07, "band_gap_with_spin_orbit_eV": 1.01, "magnetic_order": "antiferromagnetic"}, "notes_on_the_results": {"notes": ["HSE06 with spin–orbit coupling isn't set up here for magnets. The change that the coupling makes in r²SCAN+rVV10 would leave a gap of 2.37 eV, but what it does to this partly filled shell there needn't hold in HSE06."]}, "run_times": {"this_property": ["HSE06 single point with band energies (24 atoms, 8 k-points, bands at 4 k-points, spin-polarised): 16 min on 32 vCPUs (Intel Xeon)."]}}